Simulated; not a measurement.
{"formula": "CsLu7S11", "space_group": "Cmce", "property": "relaxed structure and ground state", "method": {"name": "r²SCAN", "program": "dft", "in_general": "The crystal is relaxed with density functional theory in a plane-wave PAW code, using r²SCAN, a meta-GGA functional, with spin. DFT starts from a learned potential's guess (PET-MAD or PET-OMat) where that lies near the starting structure, and from the starting structure too where the guess goes far. A few collinear magnetic orders are tried wherever a moment survives, and the relaxation keeps the starting symmetry unless such an order lowers it. All this is at 0 K, for perfectly ordered crystals, without zero-point energy, spin–orbit coupling, a Hubbard U or long-range dispersion forces."}, "structure": {"cell": {"a": 15.274, "b": 13.357, "c": 18.795}, "sites": [["Cs", "8f", 0, 0.0887, 0.0933], ["Lu", "8c", 0.25, 0.25, 0], ["Lu", "8d", 0.3769, 0, 0], ["Lu", "8f", 0, 0.0963, 0.6755], ["Lu", "16g", 0.1272, 0.1743, 0.3266], ["Lu", "16g", 0.2439, 0.0796, 0.8409], ["S", "8e", 0.25, 0.263, 0.25], ["S", "8f", 0, 0.0736, 0.4093], ["S", "8f", 0, 0.2387, 0.2474], ["S", "16g", 0.1267, 0.1604, 0.5825], ["S", "16g", 0.1293, 0.1731, 0.9161], ["S", "16g", 0.1297, 0.0024, 0.7449], ["S", "16g", 0.2433, 0.0861, 0.4176]], "relaxed_in": "r²SCAN", "starting_structure": "a measured one from the Crystallography Open Database", "before_relaxation": {"space_group": "Cmce", "cell": {"a": 15.228, "b": 13.357, "c": 18.777}, "sites": [["Cs", "8f", 0, 0.0896, 0.0911], ["Lu", "8c", 0.25, 0.25, 0], ["Lu", "8d", 0.3768, 0, 0], ["Lu", "8f", 0, 0.0969, 0.6758], ["Lu", "16g", 0.1271, 0.1743, 0.3265], ["Lu", "16g", 0.2432, 0.0795, 0.8411], ["S", "8e", 0.25, 0.2638, 0.25], ["S", "8f", 0, 0.0742, 0.4089], ["S", "8f", 0, 0.2363, 0.246], ["S", "16g", 0.1264, 0.1603, 0.5821], ["S", "16g", 0.1277, 0.1727, 0.9165], ["S", "16g", 0.1295, 0.0023, 0.7449], ["S", "16g", 0.2438, 0.0862, 0.4177]]}}, "values": {"volume_Å3_per_atom": 25.23, "density_g_per_cm3": 5.93, "formation_energy_eV_per_atom": -2.301, "cohesive_energy_eV_per_atom": 5.64, "band_gap_eV": 2.26, "least_direct_gap_eV": 2.34, "magnetic_order": "none"}, "measured": ["Measured at an unlisted temperature: a = 15.228 Å, b = 13.357 Å and c = 18.777 Å (Lin et al., Inorganic Chemistry, 2012; COD 4328906). The relaxed volume is 0.4% larger. In the measured cell, the relaxed fractional coordinates put every atom within 0.05 Å of its measured place."], "notes_on_the_results": {"notes": ["Relaxed CsLu₇S₁₁: space group Cmce, 76 atoms in the primitive cell, 25.23 Å³ per atom, 5.93 g/cm³", "Neighbours: Cs has 11 S at 3.52 to 4.03 Å. Lu1, Lu2, Lu4 and Lu5 have 6 S at 2.57 to 2.83 Å [LuS₆ octahedron, angles 82 to 99°]. Lu3 has 6 S at 2.59 to 2.77 Å [LuS₆ octahedron, angles 84 to 98°]. S1 has 4 Lu (2 at 2.65 and 2 at 2.71 Å). S2 has 5 Lu (2 at 2.72, 1 at 2.77 and 2 at 2.83 Å). S3 has 3 Lu at 2.59 Å and 1 Cs at 3.52 Å. S4 and S6 have 4 Lu at 2.65 to 2.74 Å and 1 Cs at 3.83 to 3.87 Å. S5 has 3 Lu (1 at 2.57, 1 at 2.63 and 1 at 2.64 Å) and 2 Cs at 4.02 and 4.03 Å. S7 has 4 Lu at 2.65 to 2.73 Å and 1 Cs at 3.93 Å. The shortest Lu–Lu distance is 3.42 Å.", "Formation energy: −2.301 eV per atom, from bcc Cs (space group Im-3m), hcp Lu (space group P6_3/mmc, ferromagnetic in r²SCAN, unlike the real metal; the moments lower it by about 25 meV per atom) and orthorhombic S₈ (space group Fddd).", "Magnetism: no moments survive from a start with parallel spins.", "Band gap (r²SCAN): 2.26 eV, indirect, from Γ to the zone-boundary point k = (1, 0, 0). The least direct gap is 2.34 eV, at the zone-boundary point k = (1, 0, 0). Here k is in the reciprocal axes of the conventional cell."]}, "run_times": {"this_calculation": ["The learned potential PET-MAD, first guess at the structure, which DFT may not use (76 atoms): 10 s on 4 vCPUs (Intel Xeon).", "r²SCAN single point, 2 runs (76 atoms): 60 s (8 k-points, spin-polarised) and 98 s (32 k-points) on 16 vCPUs.", "r²SCAN relaxation (76 atoms, 8 k-points, 5 steps): 69 s on 16 vCPUs (AMD EPYC).", "r²SCAN single point with band energies, 2 runs (76 atoms, 8 k-points): 2.4 min (bands at 8 k-points) and 2.8 min (bands at 12 k-points) on 16 vCPUs (Intel Xeon).", "Together these used 2.4 vCPU-hours."]}}